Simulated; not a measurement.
{"formula": "Bi3FeO6", "space_group": "Cmc2_1", "property": "refractive index and optical absorption", "method": {"name": "r²SCAN+U by independent particles, moved to HSE06's gap, without excitons, local fields, phonons or spin–orbit coupling", "program": "dft", "known_error": "We have no test on magnets, and in our tests on 54 other crystals with direct gaps over 1.2 eV, it missed the refractive index measured below the gap by 3% on average."}, "notes": ["In a magnet one shift for all transitions is crude, and those within an ion's own shell, which colour many such crystals, are missing. If p, d or f levels of Bi form a band edge, spin–orbit coupling mixes them, which can brighten a weak or forbidden transition, though not one that parity forbids, and can shrink the spread between polarisations.", "Spin–orbit coupling, which is left out, narrows the band gap by an estimated 0.15 eV, and may move the onsets by as much.", "The onsets share the error of HSE06's gap. In our tests on 44 magnetic insulators of 3d metals, HSE06 missed the measured gap, mostly an edge of absorption, by 0.7 eV on average, and was usually too wide.", "Coordinates of k are in the reciprocal axes of the conventional cell.", "The remaining notes are on the crystal's structure and ground state.", "In our tests on oxides, the gap in r²SCAN with a U missed measured ones by 0.5 eV on average, and was about as often too wide as too narrow.", "With spin–orbit coupling a gap in r²SCAN+U is usually too narrow, so it needn't be nearer the real one than the gap without.", "r²SCAN+U can choose the wrong magnetic order, or give one to a crystal that really has none."], "values": {"refractive_index_at_long_wavelengths": 2.36, "electronic_permittivity": 5.55, "refractive_index_at_589_nm": 2.47, "refractive_index_at_589_nm_by_polarisation": {"along a": 2.47, "along b": 2.42, "along c": 2.51}, "birefringence_at_long_wavelengths": 0.075, "birefringence_at_589_nm": 0.088, "abbe_number": 16, "onset_of_direct_absorption_at_1_per_μm_eV": 3.47, "onset_above_band_gap_eV": 0.41, "onset_of_direct_absorption_at_10_per_μm_eV": 3.84, "direct_absorption_at_589_nm_per_μm": 0, "efficiency_of_an_ideal_solar_cell_0.5_μm_thick_by_direct_absorption_percent": 1.1}, "structure": {"cell": {"a": 9.512, "b": 11.786, "c": 5.503}, "sites": [["Bi", "4a", 0, 0.1028, 0], ["Bi", "8b", 0.193, 0.3836, -0.0132], ["Fe", "4a", 0, 0.3063, 0.54], ["O", "4a", 0, 0.2744, 0.2079], ["O", "4a", 0, 0.4421, 0.7199], ["O", "8b", 0.1526, 0.034, 0.252], ["O", "8b", 0.1631, 0.2468, 0.7009]], "relaxed_in": "r²SCAN+U (U = 2.5 eV on Fe)", "starting_structure": "a calculated one from the Alexandria database"}, "ground_state": {"method": "r²SCAN+U", "program": "dft", "energy_above_hull_meV_per_atom": 70, "magnetic_order": "antiferromagnetic"}, "notes_on_the_results": {"notes": ["Every transition is moved up by 0.87 eV, which makes the least direct gap 3.42 eV, as in HSE06. The band gap in HSE06 is 3.07 eV, and without phonons nothing is absorbed between the two.", "The transition across r²SCAN+U's least direct gap, at the zone-boundary point k = (0, 1, 0.5), is forbidden or nearly so: its Kane energy 2|p|²/m is under 0.01 eV. The first transition at that point whose mean Kane energy is 1 eV or more lies 1.32 eV higher.", "Some polarisation reaches 1 per μm at 3.45 eV, and at 3.65 eV all of them do, a spread of 0.20 eV. By axis, it is first reached at 3.65 eV along a, 3.45 eV along b and 3.50 eV along c. In between, the strongest absorption falls back to 2.0 per μm, at 3.56 eV.", "Up to 10 eV, the mean ε₂, smoothed, has a peak of 7.8 at 6.4 eV.", "Sunlight (AM1.5G) offers 1.5 mA/cm² above the band gap of 3.07 eV, of which a film 500 nm thick on a mirror, with no reflection at its front, absorbs 0.5 by direct transitions. With only the radiative loss of a perfect absorber with that gap, a film's efficiency would be 1.1%. With so indirect a gap a real film also absorbs with a phonon's help, as silicon does, and could be far more efficient."]}, "run_times": {"this_property": ["HSE06 single point with band energies (20 atoms, 36 k-points, bands at 2 k-points, spin-polarised): 5.3 min on 16 vCPUs (Intel Xeon).", "r²SCAN+U single point with independent-particle optics, 2 runs (20 atoms, 120 k-points, spin-polarised): 82 s (1 k-point for the optics, 43 empty bands) and 16 min (75 empty bands) on 16 vCPUs (AMD EPYC).", "Together these used 5.9 vCPU-hours."]}}